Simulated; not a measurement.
{"formula": "Sr2MnN2", "space_group": "C2/m", "property": "orbital make-up of the electronic states", "method": {"name": "r²SCAN, with Löwdin's projections of the states", "program": "our DFT code", "known_error": "In our tests on 61 crystals, our DFT code and VASP agreed within 0.05 eV on a centre and 1 point on a share nine times in ten, but another choice of orbitals often changes a share by 10 to 60% of itself, and typically moves a centre by 0.1 eV, or by 0.3 for an early metal's d and 0.7 for a metal's p."}, "notes": ["Our DFT code projects the states on free atoms' orbitals, made orthogonal by Löwdin's method, and our own script averages over energy, so counts and shares are approximate.", "A shell's centre is the mean energy of the middle 80% of its filled states, over all its element's atoms, and its marks are the means around their 10% and 90% points. Its count includes its share of the bonds, so a formally empty shell has one too.", "What a shell has below the lowest energy that is counted, as in the 2s bands of N, O and F, is left out, so its count can be short.", "Energies are from the valence-band top, and states are counted down to −12 eV. A shell may have gaps between its marks, so its centre is a mean and needn't be a level. Weight in a distant band can pull a mark far out, and the centre too.", "The shares of the highest filled and the lowest empty state are means over any states that are degenerate with them. Those within 0.3 eV can differ, since a flatter band nearby can outweigh that state.", "The rest of the states lies in shells that aren't named, such as most elements' outer s, or in no orbital, as between the atoms. Most metals' empty p shells aren't projected on, so their neighbours' counts and shares take in part of that weight.", "The empty d shell of Sr is projected on for the shares, and not for the counts.", "The d shell of Sr is wide enough to take in part of the neighbours' states, so its weight in the filled states can be too high.", "The remaining notes are on the crystal's structure and ground state.", "r²SCAN can choose the wrong magnetic order, or give one to a crystal that really has none."], "caution": "The crystal's structure or ground state is in some doubt; see the notes after the results.", "values": {"filled_shells": {"Mn 3d": {"electrons_per_atom": 5.5, "centre_eV": -2.11, "lower_mark_eV": -4.3, "upper_mark_eV": -0.3}, "N 2p": {"electrons_per_atom": 4.5, "centre_eV": -3.06, "lower_mark_eV": -4.4, "upper_mark_eV": -1.3}}, "shares_within_0.3_eV_of_the_valence_band_top_percent": {"Mn 3d": 54, "N 2p": 25, "Sr 4d": 15, "the rest": 6}, "shares_within_0.3_eV_of_the_conduction_band_bottom_percent": {"Sr 4d": 38, "Mn 3d": 33, "N 2p": 18, "the rest": 11}, "shares_of_the_highest_filled_state_percent": {"Mn 3d": 45, "N 2p": 44, "Sr 4d": 8, "the rest": 2}, "shares_of_the_lowest_empty_state_percent": {"Sr 4d": 46, "Mn 3d": 24, "N 2p": 15, "the rest": 15}}, "structure": {"cell": {"a": 11.427, "b": 5.367, "c": 6.86, "beta": 120.07}, "sites": [["Sr", "4i", 0.0316, 0, 0.2722], ["Sr", "4i", 0.3195, 0, 0.8806], ["Mn", "4i", 0.3738, 0, 0.3729], ["N", "4i", 0.2, 0, 0.1443], ["N", "4i", 0.488, 0, 0.6957]], "relaxed_in": "r²SCAN", "starting_structure": "a calculated one from the Alexandria database"}, "ground_state": {"method": "r²SCAN", "program": "our DFT code", "energy_above_hull_meV_per_atom": 34, "magnetic_order": "antiferromagnetic"}, "notes_on_the_results": {"notes": ["The remaining notes are on the crystal's structure and ground state.", "Without a U, the gap in r²SCAN of a compound with moments on an open d shell can be several times too narrow."]}, "run_times": {"this_property": ["Our DFT code, r²SCAN single point with density of states, 2 runs (20 atoms, 90 k-points, 528-point k-mesh for the density of states, spin-polarised): 1.8 to 2.1 min each on 16 vCPUs (AMD EPYC).", "Of these, the runs added for the analysis of the shells (methods run: r²SCAN) used 34 vCPU-minutes.", "Of these, the runs added for the analysis of the band edges (methods run: r²SCAN) used 29 vCPU-minutes.", "A calculation may also rest on runs that weren't added for it."]}}